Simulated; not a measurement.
{"formula": "Sc2TaRu5Si2", "space_group": "P4/mbm", "property": "optical response and colour of a metal", "method": {"name": "r²SCAN", "program": "dft", "known_error": "In our tests on 21 metals, its reflectance near 633 nm missed the measured one by 4 percentage points in the median, but by 19 to 28 in copper, TiN and AuAl₂, and in an earlier test by 38 in VN."}, "notes": ["The spectrum is that of independent particles, without local fields or spin–orbit coupling. The free electrons' damping isn't calculated, but taken as 0.1 eV. The transitions between bands are smeared by 0.1 eV, and their lifetimes, which would smooth peaks and dips, are left out.", "A reflectance is a flat surface's at normal incidence, and the colour is that of its mirror reflection in daylight. They and ε are means over polarisations. The film is free-standing and has that mean ε, and the sunlight is AM1.5G. The sphere is far smaller than the wavelength, and a value for a range is a mean over photon energy. The dip is the lowest clear local minimum from 390 to 750 nm, and its place is only rough.", "The lowest plasmon is taken as the first energy at which ε₁ rises through zero with an ε₂ under 2, or under 5 if that zero is sharp. The strongest peak of energy loss can lie far higher. Over 8 eV ε₁ often grazes zero, so the plasmon can be many eV wide, and another zero could have counted. Its energy hasn't been tested against measurement."], "structure": {"cell": {"a": 9.799, "c": 3.176}, "sites": [["Sc", "4g", 0.1727, 0.6727, 0], ["Ta", "2a", 0, 0, 0], ["Ru", "2c", 0, 0.5, 0.5], ["Ru", "8j", 0.0692, 0.2071, 0.5], ["Si", "4g", 0.3731, 0.8731, 0]], "relaxed_in": "r²SCAN", "starting_structure": "a calculated one from the Alexandria database"}, "values": {"unscreened_plasma_energy_of_free_electrons_eV": 2.52, "least_unscreened_plasma_energy_over_polarisations_eV": 2.09, "polarisation_of_plasmon_and_onset": "along c", "lowest_plasmon_eV": 20.69, "interband_onset_eV": null, "reflectance_percent": {"450 nm": 52, "550 nm": 51, "633 nm": 48, "650 nm": 47}, "permittivity_at_633_nm": {"ε1": 20, "ε2": 18}, "dip_in_reflectance": {"wavelength_nm": 690, "reflectance_percent": 46}, "interband_ε2": {"0.5 eV": 15, "0.75 eV": 11, "1 eV": 13, "1.25 eV": 17, "1.5 eV": 19, "2 eV": 19, "3 eV": 23, "5 eV": 15}, "colour_CIELAB": {"L*": 77, "a*": -1, "b*": -1, "C*": 2}, "sunlight_absorbed_by_an_opaque_piece_percent": 51, "daylight_through_a_10_nm_film_percent": 18, "width_of_hyperbolic_range_eV": 0.0, "absorption_of_a_small_sphere_in_water_um2_per_um3": {"400 to 700 nm": 7.6, "700 to 1350 nm": 3.2}, "mean_interband_ε2_from_800_to_2500_nm": 14}, "ground_state": {"method": "r²SCAN", "program": "dft", "energy_above_hull_meV_per_atom": 0, "magnetic_order": "none"}, "notes_on_the_results": {"notes": ["The free electrons' plasma energy is 2.52 eV (2.1 across c and 3.2 along c). The plasmon is given for light polarised along c, where the crystal conducts best. That polarisation's ε₁ first rises through zero at 0.63 eV, but with an ε₂ of 8.2 that is too damped to count as a plasmon. The lowest zero that is sharp, or has little loss, is the plasmon at 20.69 eV.", "Up to 8 eV, the mean ε₂ of the transitions between bands has a local peak of 24 at 2.7 eV. For light polarised along c, the ε₂ of the transitions between bands is already over 1 at 0.3 eV, the lowest energy that is looked at, so no onset is given. A clear window, in which it stays under 1 just above the plasmon, is looked for only where the plasmon lies under 5 eV.", "Between 0.5 and 5 eV, a small sphere of it in water absorbs with its most prominent peak at 0.62 eV, where its cross-section for each volume is 5.3 μm² per μm³ and ε is −1.9 + 8.4i for the polarisation that absorbs most. By 5 eV that cross-section has risen further, to 36. The sphere's plasmon needs ε₁ near −3.5 and a small ε₂.", "From 3.58 eV to 4.44 eV, ε₁ is negative for one polarisation and positive for another, and that is the widest of several such stretches. But to count as hyperbolic it has to be larger in size than ε₂ in both, and no such range is 0.05 eV wide. Within that stretch it comes nearest at 4.20 eV, where ε is −1.7 + 14i across c and 2.0 + 17i along c."]}, "run_times": {"this_property": ["r²SCAN single point with independent-particle optics (20 atoms, 224 k-points, 112-point k-mesh for the optics, 297 bands, k·p interpolation between the k-points): 5.2 min on 4 vCPUs (AMD EPYC)."]}}